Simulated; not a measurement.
{"formula": "Fe2RuIr9", "space_group": "P4/mmm", "property": "orbital make-up of the electronic states", "method": {"name": "r²SCAN, with Löwdin's projections of the states", "program": "our DFT code", "known_error": "In our tests on 61 crystals, our DFT code and VASP agreed within 0.05 eV on a centre and 1 point on a share nine times in ten, but another choice of orbitals often changes a share by 10 to 60% of itself, and typically moves a centre by 0.1 eV, or by 0.3 for an early metal's d and 0.7 for a metal's p."}, "notes": ["Our DFT code projects the states on free atoms' orbitals, made orthogonal by Löwdin's method, and our own script averages over energy, so counts and shares are approximate.", "A shell's centre is the mean energy of the middle 80% of its filled states, over all its element's atoms, and its marks are the means around their 10% and 90% points. Its count includes its share of the bonds, so a formally empty shell has one too.", "Energies are from the Fermi level, and states are counted down to −12 eV. A shell may have gaps between its marks, so its centre is a mean and needn't be a level. Weight in a distant band can pull a mark far out, and the centre too.", "Densities of states are of both spins, and are converged to about 5%, except beside narrow peaks and in dips. Those at the Fermi level are averaged over about 0.1 eV, so beside a steep edge they take in its tail.", "The rest of the states lies in shells that aren't named, such as most elements' outer s, or in no orbital, as between the atoms. Most metals' empty p shells aren't projected on, so their neighbours' counts and shares take in part of that weight.", "These states are calculated without spin–orbit coupling, which would split Ir 5d.", "The remaining notes are on the crystal's structure and ground state.", "r²SCAN puts the magnetic metals Cr, Fe and Co too low in energy beside many of their compounds, so one that has been made can seem unstable, most of all where that element is among its competing phases.", "r²SCAN can give a metal moments that are too large, or that the real one lacks, and can choose the wrong order."], "structure": {"cell": {"a": 3.81, "c": 11.477}, "sites": [["Fe", "2g", 0, 0, 0.3374], ["Ru", "1a", 0, 0, 0], ["Ir", "1c", 0.5, 0.5, 0], ["Ir", "2e", 0, 0.5, 0.5], ["Ir", "2h", 0.5, 0.5, 0.3331], ["Ir", "4i", 0, 0.5, 0.1655]], "relaxed_in": "r²SCAN", "starting_structure": "a calculated one from the Alexandria database"}, "values": {"filled_shells": {"Fe 3d": {"electrons_per_atom": 6.5, "centre_eV": -3.58, "lower_mark_eV": -5.9, "upper_mark_eV": -1.0}, "Ru 4d": {"electrons_per_atom": 7.2, "centre_eV": -3.54, "lower_mark_eV": -6.7, "upper_mark_eV": -0.8}, "Ir 5d": {"electrons_per_atom": 7.9, "centre_eV": -3.65, "lower_mark_eV": -6.5, "upper_mark_eV": -0.8}}, "states_at_the_fermi_level_per_eV_per_atom": 0.77, "mean_states_per_eV_per_atom_in_ranges_from_the_fermi_level": {"−1.5 to 0 eV": 1.07, "−0.3 to 0 eV": 0.89, "0 to 0.3 eV": 0.68, "0 to 1.5 eV": 0.97}, "shares_at_the_fermi_level_percent": {"Ir 5d": 69, "Fe 3d": 12, "Ru 4d": 10, "the rest": 9}, "states_at_the_fermi_level_per_eV_per_atom_of_its_element": {"Fe 3d": 0.55, "Ru 4d": 0.94, "Ir 5d": 0.71}}, "ground_state": {"method": "r²SCAN", "program": "our DFT code", "energy_above_hull_meV_per_atom": 7, "magnetic_order": "antiferromagnetic"}, "notes_on_the_results": {"notes": ["Within 1.5 eV of the Fermi level the density of states, per eV and atom and averaged over about 0.1 eV, is highest (1.50) at +1.45 eV. Within 1.5 eV of the Fermi level it is lowest (0.64) at +0.20 eV."]}, "run_times": {"this_property": ["Our DFT code, r²SCAN single point with density of states (24 atoms, 135 k-points, 918-point k-mesh for the density of states, spin-polarised): 96 s on 16 vCPUs (AMD EPYC)."]}}